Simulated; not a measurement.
{"series": "Core levels after adsorption of the carboxylic acids, RCOOH, on α-cristobalite SiO₂(101) with 4.9 single silanols per nm²", "what_changes": "the group R", "about": "These values are gathered from the members' own records, and the series may have further members that aren't given here. A pair of members is compared in the methods that have both. The methods disagree on it if two put it in opposite orders, each by more than any stated margin, and it's otherwise too close to tell if one is within that margin. Signs are counted likewise. A percentage is null where the mean size is within the margin. Agreement between methods doesn't show that they're right.", "quantities": [{"quantity": "O 1s binding energy from the clean face's vacuum level, in eV", "methods_and_checks": ["Plane-wave PAW DFT in VASP 6.6.1, as the difference of total energies with and without a core hole, corrected on a surface for the hole's periodic images. Each functional takes the same structure, which r²SCAN+rVV10 in our DFT code relaxed, mostly from a learned potential's proposal. Each element's binding energies are tied to one measured line, so the functionals' agreement on their size shows little, and it's their changes between members that test them. The runs have a frozen core, and on our test molecules r²SCAN's 2p shifts of Al, Si, P and S were on average 6 to 7% larger than all-electron PySCF's, by up to 0.6 eV, and some metals' were off by as large a share or more. A small shift whose initial- and final-state parts nearly cancel can be off by a larger one. A member with unlike atoms of an element gives the sort that its note names. Unless the quantity names an element, that atom can be of another element from one member to the next, as the one that binds comes first. Outside metals each face has its own zero, its vacuum level, so a change of binding energy between faces includes that of their potentials, and spectra wouldn't show it as it stands. Members can differ in their site and coverage, and their own records have the known errors."], "members": [{"member": "HCOOH", "note": "1s of O in HCOOH (which has no bond to the surface), bonded to C; its sort is unchecked against measurements", "r²SCAN": 538.73, "HSE06": 538.71, "PBEsol": 538.78}, {"member": "AcOH", "note": "1s of O in AcOH (which has no bond to the surface), bonded to C; its sort is unchecked against measurements", "r²SCAN": 538.3, "HSE06": 538.28, "PBEsol": 538.35}, {"member": "EtCOOH", "note": "1s of O in EtCOOH (which has no bond to the surface), bonded to C; its sort is unchecked against measurements", "r²SCAN": 537.99, "HSE06": 537.97, "PBEsol": 538.03}, {"member": "tBuCOOH", "note": "1s of O in tBuCOOH (which has no bond to the surface), bonded to C; its sort is unchecked against measurements", "r²SCAN": 538.01, "HSE06": 537.99, "PBEsol": 538.05}, {"member": "CF3COOH", "note": "1s of O in CF3COOH (which has no bond to the surface), bonded to C; its sort is unchecked against measurements", "r²SCAN": 538.9, "HSE06": 538.9, "PBEsol": 538.89}], "agreement": {"margin": 0.1, "all methods": {"on_each_member's_sign": {"agree": 5, "disagree": 0}, "on_each_pair's_order": {"agree": 9, "disagree": 0, "too_close_to_tell": 1}}, "HSE06 against r²SCAN": {"on_each_member's_sign": {"agree": 5, "disagree": 0}, "on_each_pair's_order": {"agree": 9, "disagree": 0, "too_close_to_tell": 1}, "mean_difference": -0.016, "mean_absolute_difference_as_percent_of_the_mean_size": 0.0, "mean_absolute_difference_in_changes_between_members_as_percent_of_their_mean_size": 1.6}, "PBEsol against r²SCAN": {"on_each_member's_sign": {"agree": 5, "disagree": 0}, "on_each_pair's_order": {"agree": 9, "disagree": 0, "too_close_to_tell": 1}, "mean_difference": 0.034, "mean_absolute_difference_as_percent_of_the_mean_size": 0.0, "mean_absolute_difference_in_changes_between_members_as_percent_of_their_mean_size": 5.1}}}, {"quantity": "shift of the named atom's line from the free molecule's, in eV", "methods_and_checks": ["Plane-wave PAW DFT in VASP 6.6.1, as the difference of total energies with and without a core hole, corrected on a surface for the hole's periodic images. Each functional takes the same structure, which r²SCAN+rVV10 in our DFT code relaxed, mostly from a learned potential's proposal. Each element's binding energies are tied to one measured line, so the functionals' agreement on their size shows little, and it's their changes between members that test them. The runs have a frozen core, and on our test molecules r²SCAN's 2p shifts of Al, Si, P and S were on average 6 to 7% larger than all-electron PySCF's, by up to 0.6 eV, and some metals' were off by as large a share or more. A small shift whose initial- and final-state parts nearly cancel can be off by a larger one. A member with unlike atoms of an element gives the sort that its note names. Unless the quantity names an element, that atom can be of another element from one member to the next, as the one that binds comes first. Outside metals each face has its own zero, its vacuum level, so a change of binding energy between faces includes that of their potentials, and spectra wouldn't show it as it stands. Members can differ in their site and coverage, and their own records have the known errors."], "members": [{"member": "HCOOH", "note": "1s of O in HCOOH (which has no bond to the surface), bonded to C; counted from free HCOOH's O bonded to C; its sort is unchecked against measurements", "r²SCAN": -0.15, "HSE06": -0.17, "PBEsol": -0.19}, {"member": "AcOH", "note": "1s of O in AcOH (which has no bond to the surface), bonded to C; counted from free AcOH's O bonded to C; its sort is unchecked against measurements", "r²SCAN": 0.11, "HSE06": 0.09, "PBEsol": 0.09}, {"member": "EtCOOH", "note": "1s of O in EtCOOH (which has no bond to the surface), bonded to C; counted from free EtCOOH's O bonded to C; its sort is unchecked against measurements", "r²SCAN": -0.06, "HSE06": -0.09, "PBEsol": -0.1}, {"member": "tBuCOOH", "note": "1s of O in tBuCOOH (which has no bond to the surface), bonded to C; counted from free tBuCOOH's O bonded to C; its sort is unchecked against measurements", "r²SCAN": 0.17, "HSE06": 0.15, "PBEsol": 0.14}, {"member": "CF3COOH", "note": "1s of F in CF3COOH (which has no bond to the surface), bonded to C; counted from free CF3COOH's F bonded to C; its sort is unchecked against measurements", "r²SCAN": -0.39, "HSE06": -0.39, "PBEsol": -0.44}], "agreement": {"margin": 0.1, "all methods": {"on_each_member's_sign": {"agree": 3, "disagree": 0, "too_close_to_tell": 2}, "on_each_pair's_order": {"agree": 8, "disagree": 0, "too_close_to_tell": 2}}, "HSE06 against r²SCAN": {"on_each_member's_sign": {"agree": 3, "disagree": 0, "too_close_to_tell": 2}, "on_each_pair's_order": {"agree": 8, "disagree": 0, "too_close_to_tell": 2}, "mean_difference": -0.018, "mean_absolute_difference_as_percent_of_the_mean_size": 10.2, "mean_absolute_difference_in_changes_between_members_as_percent_of_their_mean_size": 4.3}, "PBEsol against r²SCAN": {"on_each_member's_sign": {"agree": 3, "disagree": 0, "too_close_to_tell": 2}, "on_each_pair's_order": {"agree": 8, "disagree": 0, "too_close_to_tell": 2}, "mean_difference": -0.036, "mean_absolute_difference_as_percent_of_the_mean_size": 20.5, "mean_absolute_difference_in_changes_between_members_as_percent_of_their_mean_size": 5.1}}}, {"quantity": "C 1s binding energy from the clean face's vacuum level, in eV", "methods_and_checks": ["Plane-wave PAW DFT in VASP 6.6.1, as the difference of total energies with and without a core hole, corrected on a surface for the hole's periodic images. Each functional takes the same structure, which r²SCAN+rVV10 in our DFT code relaxed, mostly from a learned potential's proposal. Each element's binding energies are tied to one measured line, so the functionals' agreement on their size shows little, and it's their changes between members that test them. The runs have a frozen core, and on our test molecules r²SCAN's 2p shifts of Al, Si, P and S were on average 6 to 7% larger than all-electron PySCF's, by up to 0.6 eV, and some metals' were off by as large a share or more. A small shift whose initial- and final-state parts nearly cancel can be off by a larger one. A member with unlike atoms of an element gives the sort that its note names. Unless the quantity names an element, that atom can be of another element from one member to the next, as the one that binds comes first. Outside metals each face has its own zero, its vacuum level, so a change of binding energy between faces includes that of their potentials, and spectra wouldn't show it as it stands. Members can differ in their site and coverage, and their own records have the known errors."], "members": [{"member": "HCOOH", "note": "1s of C in HCOOH (which has no bond to the surface), bonded to H and 2 O; its own record has a doubt; its sort is unchecked against measurements. Its energy was slow to settle, probably as electrons drifted into a level that the hole pulls down, so every functional's value may include some or all of that transfer.", "HSE06": 295.77}, {"member": "AcOH", "note": "1s of C in AcOH (which has no bond to the surface), bonded to 2 O and C; its own record has a doubt; its sort is unchecked against measurements. Its energy was slow to settle, probably as electrons drifted into a level that the hole pulls down, so every functional's value may include some or all of that transfer.", "HSE06": 295.58, "PBEsol": 295.18}, {"member": "EtCOOH", "note": "1s of C in EtCOOH (which has no bond to the surface), bonded to 2 O and C; its sort is unchecked against measurements", "r²SCAN": 294.88, "HSE06": 295.13, "PBEsol": 294.72}, {"member": "tBuCOOH", "note": "1s of C in tBuCOOH (which has no bond to the surface), bonded to 2 O and C; its sort is unchecked against measurements", "r²SCAN": 294.72, "HSE06": 294.99, "PBEsol": 294.57}, {"member": "CF3COOH", "note": "1s of C in CF3COOH (which has no bond to the surface), bonded to 2 O and C; its own record has a doubt; its sort is unchecked against measurements. Its energy was slow to settle, probably as electrons drifted into a level that the hole pulls down, so every functional's value may include some or all of that transfer.", "HSE06": 296.15, "PBEsol": 295.64}]}]}